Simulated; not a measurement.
{"formula": "Ta2CoAl3", "space_group": "R-3m", "property": "surface energy and work function", "of": {"face": "(1 0 -1 1)", "terminations": ["CoAl2, with Ta at 1.55 Å beneath it as cut", "Ta, with Al at 0.51 Å beneath it as cut"]}, "method": {"name": "r²SCAN on a slab", "program": "dft", "known_error": "In our r²SCAN tests on four faces of Fe and Ni, work functions were 0.25 to 1.0 eV too low, and Fe's mean surface energy matched measurement; other magnets' are untested."}, "notes": ["The slab was started in the crystal's magnetic order, and no other was tried at the face.", "The surface stress is rough: in our test on one face of a metal, it went from 0.8 to 1.9 N/m with the mesh and the thickness.", "The moments are sizes, for each element's outermost atoms, however deep those lie. Each is within a sphere whose radius is about 0.4 of its atom's shortest bond, so a change in that bond at the face changes the value by that alone.", "The slab's two sides differ, so its energy and stress are their means, and any pair of numbers is in the order of the terminations.", "The slab is bare and stoichiometric. A learned potential (PET-OMat) chose its cut and starting positions, from which r²SCAN relaxed it, with its middle held. A reconstruction may have been missed, and no other thickness was tried.", "The values leave out spin–orbit coupling.", "The remaining notes are on the crystal's structure and ground state.", "r²SCAN can give a metal moments that are too large, or that the real one lacks, and can choose the wrong order."], "values": {"mean_surface_energy_J_per_m2": 2.25, "work_function_eV": [4.55, 4.19], "mean_tensile_surface_stress_averaged_over_directions_N_per_m": 1.8, "outer_atoms_move_out_from_slab_middle_A": [{"Al": 0.07, "Co": -0.32}, {"Ta": -0.29}], "moment_within_spheres_of_topmost_atoms_μB": [{"Co": 1.28}, {"Co": 1.23}], "their_moment_within_spheres_in_the_crystal_μB": [{"Co": 1.16}, {"Co": 1.16}]}, "structure": {"cell": {"a": 5.052, "c": 11.915}, "sites": [["Ta", "6c", 0, 0, 0.377], ["Co", "3a", 0, 0, 0], ["Al", "9d", 0.5, 0, 0.5]], "relaxed_in": "r²SCAN", "starting_structure": "a calculated one, made by putting other elements into a structure from the Materials Project or the Crystallography Open Database and relaxing it with the learned potential PET-OMat", "slab": {"atoms": 36, "thickness_A": 12.3, "surface_cell": {"a": 5.05, "b": 8.46, "gamma": 90.0}}}, "ground_state": {"method": "r²SCAN", "program": "dft", "energy_above_hull_meV_per_atom": 0, "magnetic_order": "antiferromagnetic"}, "notes_on_the_results": {"notes": ["The cut breaks 28.1 Ta–Al (2.90 to 2.92 Å), 14.0 Ta–Co (2.96 Å), 9.4 Al–Al (2.53 Å), 4.7 Co–Al (2.46 Å) and 4.7 Ta–Ta (3.10 Å) bonds per nm², for the two new faces together."]}, "run_times": {"this_property": ["The learned potential PET-OMat, first guess at the structure, which DFT may not use (12 atoms): 7 s on 4 vCPUs (AMD EPYC).", "The learned potential PET-OMat, screening and relaxations of candidate slabs, 4 runs (at most 96 atoms): from 52 s (1 face) to 2.6 min (12 faces) on 16 vCPUs (Intel Xeon), summing to 5.5 min.", "r²SCAN relaxation in a fixed cell, 5 runs (spin-polarised, cell with vacuum): from 36 s (24 atoms, 64 k-points, 6 steps) to 5.5 min (36 atoms, 32 k-points, 6 steps) on 16 vCPUs, summing to 10 min.", "r²SCAN single point, 8 runs (spin-polarised): from 34 s (12 atoms, 1,232 k-points) to 2.9 min (36 atoms, 66 k-points, cell with vacuum) on 16 vCPUs, summing to 10 min.", "Together these used 6.8 vCPU-hours.", "These runs were for 5 cuts of its faces together."]}}